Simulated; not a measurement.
{"formula": "LuScO3", "space_group": "P6_3cm", "property": "refractive index and optical absorption", "method": {"name": "r²SCAN by independent particles, moved to HSE06's gap, without excitons, local fields, phonons or spin–orbit coupling", "program": "dft", "known_error": "In our tests on 54 crystals with direct gaps over 1.2 eV, it missed the refractive index measured below the gap by 3% on average, while Abbe numbers were about a quarter too high, and absorption near the edge was often only half the measured."}, "notes": ["r²SCAN puts lutetium's filled 4f level too high, so it may form the valence top here or mix into it, where a real crystal's doesn't.", "The remaining notes are on the crystal's structure and ground state.", "The gap in r²SCAN is typically 20 to 30% too narrow, by our tests."], "structure": {"cell": {"a": 6.082, "c": 12.086}, "sites": [["Lu", "2a", 0, 0, 0], ["Lu", "4b", "1/3", "2/3", 0.0393], ["Sc", "6c", 0.3336, 0, 0.2729], ["O", "2a", 0, 0, 0.3013], ["O", "4b", "1/3", "2/3", 0.2504], ["O", "6c", 0.3055, 0, 0.1037], ["O", "6c", 0.3623, 0, 0.4405]], "relaxed_in": "r²SCAN", "starting_structure": "a calculated one from the Materials Project"}, "values": {"refractive_index_at_long_wavelengths": 1.95, "electronic_permittivity": 3.79, "refractive_index_at_589_nm": 1.98, "refractive_index_at_589_nm_by_polarisation": {"across c": 1.96, "along c": 2.0}, "birefringence_at_long_wavelengths": 0.037, "birefringence_at_589_nm": 0.042, "abbe_number": 45, "onset_of_direct_absorption_at_1_per_μm_eV": 5.58, "onset_above_band_gap_eV": 0.87, "onset_of_direct_absorption_at_10_per_μm_eV": 6.47, "direct_absorption_at_589_nm_per_μm": 0, "efficiency_of_an_ideal_solar_cell_0.5_μm_thick_by_direct_absorption_percent": 0.0}, "ground_state": {"method": "r²SCAN", "program": "dft", "energy_above_hull_meV_per_atom": 45, "magnetic_order": "none"}, "notes_on_the_results": {"notes": ["Every transition is moved up by 1.34 eV, which makes the least direct gap 4.71 eV, as in HSE06. That is also its band gap.", "The transition across r²SCAN's least direct gap, at Γ, is weak: its Kane energy 2|p|²/m is 0.02 eV, as a mean over polarisations (0.04 across c and 0.00 along c). That is summed over the 4 transitions within about 0.03 eV of the lowest. The first transition at that point whose mean Kane energy is 1 eV or more lies 1.08 eV higher.", "Direct absorption that is under 1 per μm, but can still matter in a thick piece, begins at the least direct gap of 4.71 eV.", "Some polarisation reaches 1 per μm at 5.27 eV, and at 5.62 eV all of them do, a spread of 0.35 eV. By axis, it is first reached at 5.27 eV across c and 5.62 eV along c. In between, the strongest absorption falls back to 1.0 per μm, at 5.54 eV.", "Up to 12 eV, the mean ε₂, smoothed by 0.1 eV, has peaks of 3.9 at 7.4 eV, 5.7 at 8.5 eV and 5.7 at 10.4 eV.", "The onsets share the error of HSE06's gap. In our tests on crystals other than halides to which it gave 4 to 6 eV, HSE06 missed 14 measured band gaps by 0.4 eV on average, nearly always too narrow, and 28 edges of absorption by as much, either way."]}, "run_times": {"this_property": ["HSE06 single point with band energies (30 atoms, 18 k-points, bands at 2 k-points): 43 s on 16 vCPUs (Intel Xeon 6975P-C).", "r²SCAN single point with independent-particle optics, 2 runs (30 atoms, 75 k-points): 71 s (1 k-point for the optics, 106 empty bands) and 20 min (146 empty bands, k·p interpolation between the k-points) on 4 vCPUs (AMD EPYC).", "Together these used 95 vCPU-minutes."]}}